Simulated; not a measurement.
{"formula": "GaOF", "space_group": "P4_12_12", "property": "relaxed structure and formation energy", "method": {"name": "r²SCAN", "program": "dft", "known_error": "On oxides and halides in our tests, it missed measured formation enthalpies by 0.07 eV per atom and volumes by 1% on average. Its competing phases and elements may have used any of our builds. Put on one zero, their energies agreed within 0.13 meV per atom in nine of ten, but about one magnetic run in fifty ended in another state."}, "notes": ["A learned potential took the relaxation's first steps, and DFT finished it. No distortion of lower symmetry was looked for, except any that an order of spins or orbitals brings, so the crystal may be unstable against one.", "The hull is built from a list of measured and predicted phases of these elements, in the same method. Most of those were relaxed by a learned potential and then loosely by DFT, which in a few left the potential's cell as it was.", "The formation energy is relative to α-Ga, O₂ molecules and F₂ molecules.", "The gap in r²SCAN is typically 20 to 30% too narrow, by our tests."], "values": {"formation_energy_eV_per_atom": -2.436, "energy_above_hull_meV_per_atom": 14, "cohesive_energy_eV_per_atom": 4.62, "band_gap_eV": 3.79, "gap_is_direct": true, "least_direct_gap_eV": 3.79, "density_g_per_cm3": 5.2, "volume_Å3_per_atom": 11.15, "magnetic_order": "none", "dimensions_of_bonding": 3, "is_polar": false, "nearest_neighbours_Å": {"Ga–O": 1.85, "Ga–F": 1.97}, "neighbours": {"Ga": "3 O (1 at 1.85 and 2 at 1.87 Å) and 3 F (2 at 1.97 and 1 at 2.59 Å) [GaO₃F₂ square pyramid]", "O": "3 Ga (1 at 1.85 and 2 at 1.87 Å)", "F": "3 Ga (2 at 1.97 and 1 at 2.59 Å, the nearest two 97° apart)"}, "shortest_distances_of_other_pairs_Å": {"Ga–Ga": 2.94}, "lowest_mixture_of_other_formulas": [{"formula": "Ga2O3", "space_group": "C2/m", "share_of_atoms": 0.556, "formation_energy_eV_per_atom": -2.087, "structure_is_from": "the Materials Project"}, {"formula": "GaF3", "space_group": "R-3c", "share_of_atoms": 0.444, "formation_energy_eV_per_atom": -2.903, "structure_is_from": "the Materials Project"}], "energy_above_that_mixture_meV_per_atom": 14}, "structure": {"cell": {"a": 4.886, "c": 5.604}, "sites": [["Ga", "4a", 0.0648, 0.0648, 0], ["O", "4a", 0.3328, 0.3328, 0], ["F", "4a", 0.6895, 0.6895, 0]], "relaxed_in": "r²SCAN", "before_relaxation": {"source": "a calculated one, made by putting other elements into a structure from the Materials Project or the Crystallography Open Database and relaxing it with the learned potential PET-OMat", "space_group": "P4_12_12", "cell": {"a": 5.016, "c": 5.655}, "sites": [["Ga", "4a", 0.0703, 0.0703, 0], ["O", "4a", 0.3347, 0.3347, 0], ["F", "4a", 0.6855, 0.6855, 0]]}}, "notes_on_the_results": {"notes": ["Through its 3 O and 3 F, Ga shares edges with 2 Ga, and corners with 8 Ga (Ga–O/F–Ga 128 to 132°).", "An estimate puts this formula's other structure higher. It rests on a stored DFT result in the DFT code's r²SCAN+rVV10, shifted by a fit to the scale of the DFT code's r²SCAN. Only the shift depends on a structure that a learned potential relaxed. The nearest is in space group Fddd, and is estimated to lie about 65 meV per atom higher.", "The relaxed crystal is itself among the listed phases, one from OQMD.", "No moments survive from a start with parallel spins.", "The band gap is direct, at Γ."]}, "run_times": {"relaxation_and_ground_state": ["r²SCAN single point, 2 runs (12 atoms): 6 s (288 k-points) and 11 s (64 k-points, spin-polarised) on 4 vCPUs.", "r²SCAN relaxation (12 atoms, 64 k-points, 4 steps): 8 s on 4 vCPUs (Intel Xeon Platinum 8488C).", "r²SCAN single point with band energies, 2 runs (12 atoms, 64 k-points): 6 s (bands at 3 k-points) and 12 s (bands at 61 k-points) on 4 vCPUs (Intel Xeon Platinum 8488C).", "Together these used 2.9 vCPU-minutes."]}}